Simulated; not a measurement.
{"formula": "CeRu4Sb12", "space_group": "Im-3", "property": "relaxed structure and ground state", "method": {"name": "PBE+D3", "program": "dft", "in_general": "The crystal is relaxed with density functional theory in a plane-wave PAW code, using PBE+D3, with spin. That is PBE, a GGA functional, with the D3(BJ) correction for dispersion forces. DFT starts from a learned potential's guess (PET-MAD or PET-OMat) where that lies near the starting structure, and from the starting structure too where the guess goes far. A few collinear magnetic orders are tried wherever a moment survives, and the relaxation keeps the starting symmetry unless such an order lowers it. All this is at 0 K, for perfectly ordered crystals, without zero-point energy, spin–orbit coupling or a Hubbard U."}, "notes": ["Ce's 4f electrons are in the valence. Functionals often place such levels poorly, and we haven't tested PBE+D3 on them."], "structure": {"cell": {"a": 9.261}, "sites": [["Ce", "2a", 0, 0, 0], ["Ru", "8c", 0.25, 0.25, 0.25], ["Sb", "24g", 0, 0.1574, 0.3396]], "relaxed_in": "PBE+D3", "starting_structure": "a calculated one from the Materials Project", "before_relaxation": {"space_group": "Im-3", "cell": {"a": 9.377}, "sites": [["Ce", "2a", 0, 0, 0], ["Ru", "8c", 0.25, 0.25, 0.25], ["Sb", "24g", 0, 0.158, 0.3383]]}}, "values": {"volume_Å3_per_atom": 23.36, "density_g_per_cm3": 8.39, "formation_energy_eV_per_atom": -0.349, "band_gap_eV": 0.16, "least_direct_gap_eV": 0.16, "magnetic_order": "antiferromagnetic", "net_spin_moment_μB_per_formula_unit": 0.0, "largest_atomic_spin_moment_μB": 0.58}, "notes_on_the_results": {"notes": ["Relaxed CeRu₄Sb₁₂: space group Im-3, 17 atoms in the primitive cell, 23.36 Å³ per atom, 8.39 g/cm³", "Neighbours: Ce has 12 Sb at 3.47 Å [distorted icosahedron]. Ru has 6 Sb at 2.60 Å [octahedron, angles 85 to 95°]. Sb has 2 Ru at 2.60 Å (125° apart), 2 Sb at 2.91 and 2.97 Å and 1 Ce at 3.47 Å.", "Formation energy: −0.349 eV per atom, from fcc Ce (space group Fm-3m), hcp Ru (space group P6_3/mmc) and rhombohedral Sb (space group R-3m).", "Magnetism: antiferromagnetic, with no net moment. Spins are opposed in all of the Ce–Ce pairs at 8.02 Å and in none at 9.26 Å. The spins form alternating (100) layers, 4.6 Å apart. The moments within atomic spheres, whose radii are about 0.4 of each atom's shortest bond and so grow with it, are Ce ±0.58 μB.", "This is the lowest state found from five collinear starts. On the structure relaxed from parallel spins, rougher runs with fewer k-points give the states these energies in meV per Ce, by the share of Ce–Ce pairs that are opposed: this order (all at 8.02 Å), −5.3; half at 8.02 Å, −3.8; no moments, 0. With the full k-points, and relaxed only where that promised a gain, this state lies 6.6 meV per Ce below the state without moments. This order promised next to none, so its structure is the one to which the parallel start relaxed.", "Band gap (PBE+D3): 0.16 eV, direct. That is in the zone of the magnetic cell, which is twice as large as the crystal's primitive cell and folds its bands."]}, "run_times": {"this_calculation": ["PBE+D3 single point, 11 runs: from 4 s (17 atoms, 3×3×3 k-mesh, light settings) to 68 s (34 atoms, 16 k-points, spin-polarised, light settings) on 4 vCPUs, summing to 3.6 min.", "PBE+D3 single point, 8 runs (spin-polarised): from 37 s (17 atoms, 3×3×3 k-mesh, light settings) to 10 min (34 atoms, 54 k-points) on 16 vCPUs, summing to 19 min.", "PBE+D3 relaxation, 4 runs (17 atoms, 5×5×5 k-mesh, spin-polarised): from 24 s (2 steps) to 5.1 min (6 steps) on 16 vCPUs, summing to 7.4 min.", "PBE+D3 single point with band energies, 4 runs (34 atoms, 54 k-points, spin-polarised): from 40 s (bands at 2 k-points) to 5.3 min (bands at 15 k-points) on 16 vCPUs, summing to 11 min.", "s-dftd3, D3 dispersion energies at several volumes (17 atoms): 1 s on 4 vCPUs (Intel Xeon).", "Together these used 10 vCPU-hours."]}}